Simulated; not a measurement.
{"material": "amorphous SiO₂/largely crystalline HfO₂ with an oxide layer of 75% C and 25% La", "family": "dipole layers between amorphous silica and largely crystalline hafnia", "design": {"dopant": "La", "codopant": "C", "share": 75}, "added_cations_1e14_per_cm2": {"C": 5.44, "La": 1.81}, "method": "Learned potentials made this structure. NEP89 quenched the two films, and PET-MAD relaxed them, and then, with every mass set to 25 u, melted the middle of the stack at 5000 K, held it at 3200 K for 4.5 ps, cooled it to 1400 K in 9 ps and then to 100 K, and relaxed it. r²SCAN at 500 eV (PAW, Γ point, dipole correction) then relaxed it for up to 12 steps, towards 0.12 eV/Å. Atoms tagged 0 stayed where the potentials put them, and those tagged 2 moved as one body. The undoped stacks' and crystalline oxides' values were calculated beforehand in the DFT code, with the same PAW files. A threshold shift is the vacuum step of a blank, which is the same stack with a layer of HfO₂, less this stack's. In trials with C alone, no chain of bonds joined the silica to the hafnia in 12 of 16 cells. The shift of such a cell is that of two separate faces with the oxide between them, and not of a bonded gate stack. About half of the carbon was free CO₂.", "check_against_measurements": "This method missed its check: for six elements, differences between mean shifts were 0.32 V off, where 0.25 was allowed and predicting no change gives 0.44. That supports a large change's direction, and not its size. The other quantities are unchecked.", "limits": "There is no silicon channel, gate metal or fixed charge, and the layer was put at the interface by hand. The potentials have no explicit long-range electrostatics. PET-MAD's energies favour large dipoles more than r²SCAN's do, so it probably exaggerates differences between layers. The slab's free faces can set its gap. The melt's height is fixed by an assumed volume for each oxide, which the added thickness mostly repeats.", "note": "This is one small glass. Its step scatters from glass to glass by 0.6 to 1.2 V, depending on the layer, so only the mean of many is a prediction. A state's shares are as the DFT code divides it among the atoms, and another division would give other shares.", "zero_of_the_shifts": "The blank only adds HfO₂ to HfO₂, which should shift nothing, yet its vacuum step lies 0.26 ± 0.05 V from that of the stack with no layer, for an unknown cause. So the zero of these shifts is unsure by about that much, and those from the blank were mostly more negative than the measured ones.", "r2SCAN": {"vacuum_step_hafnia_less_silica_eV": -0.46, "slab_gap_eV": 4.145, "highest_filled_state_shares": {"O": 0.96, "Si": 0.0, "Hf": 0.04, "C": 0.0, "La": 0.0}, "lowest_empty_state_shares": {"O": 0.42, "Si": 0.0, "Hf": 0.58, "C": 0.0, "La": 0.01}, "threshold_shift_V": -1.111, "largest_force_left_eV_per_angstrom": 0.329, "dopants": {"C": {"effective_coordination_number": 2.37, "oxygen_bond_angstrom": 1.215, "share_of_its_oxygens_on_Si": 0.13, "share_of_its_oxygens_on_Hf": 0.27}, "La": {"effective_coordination_number": 3.77, "oxygen_bond_angstrom": 2.315, "share_of_its_oxygens_on_Si": 0.25, "share_of_its_oxygens_on_Hf": 0.5}}, "Si_O_Si_bridges": 45, "oxygens_on_one_Si": 6, "O_O_bonds": 0}, "structure_from_the_learned_potentials": {"cell_angstrom": [10.5, 10.5, 30.0], "elements": "O Si Si O O Si Si O O Si O O O O O O Si Si O O O O O Si O O O O O Si O O Si Si Si O O O O O Si O Si O O Si O Si O O O O O O Si Si Si O Si O Si O O O O O Si Si Si O O O O O O O Hf O O Hf Hf O Hf O Hf O O Hf O O O Hf O O Hf O Hf O O Hf O O O O Hf O O O Hf Hf O O O Hf O Hf O Hf O O O Hf O Hf O Hf O O O Hf O O Hf O O Hf O Hf O O O Hf O O O O C La O C O O C O C C La O O O O O O O C O O", "tags": "01110110100100100000110011110000010110001101001101000110001101001101100012212112121121211212222111121122221221122221211121122112121112212211212211111111111111111111111", "positions_angstrom": [[3.617, 1.126, 7.332], [10.172, 3.785, 11.332], [8.412, 2.64, 13.541], [8.123, 0.988, 10.201], [2.63, 7.328, 5.505], [5.51, 8.885, 12.663], [1.381, 1.369, 10.549], [6.095, 4.151, 5.742], [6.707, 9.927, 12.981], [1.507, 3.139, 6.128], [9.418, 0.23, 5.959], [0.367, 8.01, 9.816], [2.141, 4.634, 5.889], [0.182, 6.115, 5.951], [6.208, 2.862, 10.076], [10.441, 2.784, 5.796], [6.279, 2.517, 5.932], [1.749, 6.162, 6.281], [7.219, 9.412, 6.81], [8.988, 1.961, 7.882], [1.387, 10.411, 11.295], [9.691, 6.802, 13.939], [2.459, 2.173, 5.231], [8.832, 9.543, 6.912], [6.176, 7.339, 12.889], [2.646, 8.455, 10.072], [9.056, 7.194, 11.323], [0.905, 8.077, 12.3], [9.32, 8.074, 6.515], [2.61, 7.685, 8.601], [4.846, 8.746, 6.272], [6.202, 2.205, 7.531], [6.778, 5.261, 6.733], [8.095, 10.066, 13.859], [9.443, 6.507, 6.887], [0.258, 1.173, 9.452], [9.634, 3.56, 12.869], [1.699, 2.822, 7.723], [9.465, 6.393, 8.518], [7.808, 2.2, 5.48], [9.83, 7.769, 12.695], [4.986, 8.751, 11.135], [3.26, 8.761, 6.048], [0.103, 5.257, 10.722], [5.09, 1.649, 5.216], [9.194, 1.832, 6.257], [2.809, 1.634, 9.828], [1.313, 8.818, 10.922], [9.324, 9.931, 8.41], [8.876, 3.399, 10.415], [3.969, 6.852, 8.914], [2.619, 8.9, 7.526], [6.53, 4.688, 8.232], [8.702, 1.077, 13.977], [7.602, 2.435, 10.764], [3.077, 2.262, 8.359], [6.088, 8.315, 7.178], [6.265, 6.781, 6.688], [9.963, 6.65, 10.058], [0.944, 2.737, 11.316], [3.602, 1.123, 5.701], [4.078, 2.279, 17.294], [8.343, 5.433, 6.388], [1.749, 6.509, 7.889], [7.316, 2.428, 12.343], [7.876, 9.448, 15.362], [5.746, 3.326, 8.609], [9.255, 0.896, 9.045], [5.084, 7.619, 9.932], [5.972, 8.356, 8.811], [3.092, 10.142, 5.198], [4.138, 3.494, 8.459], [9.432, 4.627, 17.039], [0.27, 7.904, 22.778], [0.318, 9.655, 24.733], [8.149, 7.194, 17.261], [1.684, 9.653, 23.258], [7.033, 5.389, 12.414], [1.573, 2.735, 21.143], [6.933, 2.646, 23.277], [0.508, 7.755, 20.607], [5.522, 0.901, 22.788], [7.61, 0.623, 19.976], [5.324, 7.309, 16.028], [9.525, 4.397, 24.369], [0.59, 0.156, 18.647], [8.377, 9.651, 24.798], [2.558, 4.424, 20.588], [4.178, 3.179, 20.523], [8.044, 4.396, 22.99], [3.596, 7.992, 18.873], [6.933, 6.147, 23.276], [3.12, 9.651, 24.793], [8.379, 6.15, 24.798], [1.684, 2.652, 23.256], [7.068, 9.734, 21.176], [5.047, 7.705, 20.594], [4.201, 5.777, 17.228], [1.556, 5.559, 16.212], [6.936, 9.648, 23.272], [0.873, 7.708, 18.569], [5.226, 9.731, 16.949], [5.563, 2.646, 24.749], [5.517, 4.396, 22.79], [1.683, 6.153, 23.258], [2.799, 7.903, 22.974], [9.242, 7.093, 20.266], [8.047, 7.898, 22.985], [9.523, 7.899, 24.368], [7.759, 6.501, 19.167], [6.672, 6.262, 21.105], [5.519, 7.892, 22.79], [8.378, 2.646, 24.802], [9.525, 0.9, 24.367], [5.564, 6.145, 24.749], [3.856, 10.021, 18.611], [0.267, 4.402, 22.777], [4.628, 1.19, 20.881], [9.375, 1.358, 20.337], [8.156, 10.1, 18.272], [0.32, 2.652, 24.734], [5.86, 4.362, 20.618], [6.603, 2.412, 21.056], [4.266, 4.4, 24.371], [5.562, 9.649, 24.739], [2.396, 6.499, 17.966], [1.632, 6.213, 21.139], [2.801, 0.901, 22.972], [9.942, 2.369, 17.079], [4.266, 7.899, 24.371], [2.69, 9.945, 16.847], [4.433, 4.08, 12.494], [0.792, 0.944, 20.466], [2.797, 4.405, 22.974], [0.319, 6.15, 24.735], [7.09, 8.919, 17.17], [0.272, 0.906, 22.776], [4.267, 0.899, 24.369], [1.237, 9.58, 21.139], [4.238, 5.764, 20.468], [8.05, 0.899, 22.982], [3.94, 8.862, 15.67], [3.12, 2.652, 24.785], [3.12, 6.154, 24.79], [5.573, 0.713, 19.215], [4.324, 9.566, 20.748], [6.381, 6.334, 12.023], [0.273, 9.459, 17.083], [6.025, 5.206, 16.158], [9.688, 3.489, 17.038], [4.36, 9.126, 13.765], [4.152, 1.831, 12.976], [2.124, 6.298, 15.334], [7.048, 4.667, 19.082], [4.3, 2.956, 12.732], [5.184, 6.054, 16.481], [8.011, 5.706, 14.937], [2.316, 2.627, 15.831], [2.912, 0.906, 19.715], [5.864, 6.394, 10.799], [2.532, 6.112, 14.227], [6.31, 7.91, 19.008], [2.353, 7.57, 15.984], [1.972, 4.788, 18.801], [3.196, 2.467, 16.563], [7.95, 3.483, 14.798], [9.212, 9.226, 13.056]]}, "structure_after_r2SCAN": {"cell_angstrom": [10.5, 10.5, 30.0], "elements": "O Si Si O O Si Si O O Si O O O O O O Si Si O O O O O Si O O O O O Si O O Si Si Si O O O O O Si O Si O O Si O Si O O O O O O Si Si Si O Si O Si O O O O O Si Si Si O O O O O O O Hf O O Hf Hf O Hf O Hf O O Hf O O O Hf O O Hf O Hf O O Hf O O O O Hf O O O Hf Hf O O O Hf O Hf O Hf O O O Hf O Hf O Hf O O O Hf O O Hf O O Hf O Hf O O O Hf O O O O C La O C O O C O C C La O O O O O O O C O O", "tags": "01110110100100100000110011110000010110001101001101000110001101001101100012212112121121211212222111121122221221122221211121122112121112212211212211111111111111111111111", "positions_angstrom": [[3.617, 1.126, 7.332], [10.18, 3.788, 11.354], [8.416, 2.548, 13.537], [8.127, 1.014, 10.215], [2.63, 7.328, 5.505], [5.239, 8.998, 12.459], [1.37, 1.36, 10.555], [6.095, 4.151, 5.742], [6.354, 10.118, 12.769], [1.507, 3.139, 6.128], [9.418, 0.23, 5.959], [0.083, 8.077, 9.93], [2.141, 4.634, 5.889], [0.182, 6.115, 5.951], [6.206, 2.871, 10.073], [10.441, 2.784, 5.796], [6.279, 2.517, 5.932], [1.749, 6.162, 6.281], [7.219, 9.412, 6.81], [8.988, 1.961, 7.882], [1.357, 10.397, 11.29], [9.411, 7.106, 14.079], [2.459, 2.173, 5.231], [8.832, 9.543, 6.912], [6.0, 7.515, 12.792], [2.422, 8.32, 10.089], [8.935, 6.928, 11.383], [0.681, 8.156, 12.371], [9.32, 8.074, 6.515], [2.61, 7.685, 8.601], [4.846, 8.746, 6.272], [6.202, 2.205, 7.531], [6.778, 5.261, 6.733], [7.785, 10.047, 13.578], [9.443, 6.507, 6.887], [0.253, 1.168, 9.452], [9.595, 3.55, 12.879], [1.699, 2.822, 7.723], [9.465, 6.393, 8.518], [7.808, 2.2, 5.48], [9.584, 7.786, 12.65], [4.802, 8.801, 10.93], [3.26, 8.761, 6.048], [0.138, 5.228, 10.682], [5.09, 1.649, 5.216], [9.194, 1.832, 6.257], [2.795, 1.629, 9.823], [1.137, 8.812, 10.951], [9.324, 9.931, 8.41], [8.872, 3.428, 10.429], [3.969, 6.852, 8.914], [2.619, 8.9, 7.526], [6.53, 4.688, 8.232], [8.606, 0.937, 13.81], [7.599, 2.463, 10.772], [3.077, 2.262, 8.359], [6.088, 8.315, 7.178], [6.265, 6.781, 6.688], [9.893, 6.591, 10.083], [0.928, 2.719, 11.33], [3.602, 1.123, 5.701], [2.913, 1.879, 16.264], [8.343, 5.433, 6.388], [1.749, 6.509, 7.889], [7.29, 2.489, 12.344], [7.495, 9.306, 14.992], [5.746, 3.326, 8.609], [9.248, 0.897, 9.049], [5.072, 7.6, 9.879], [5.972, 8.356, 8.811], [3.092, 10.142, 5.198], [4.138, 3.494, 8.459], [8.892, 4.546, 17.362], [-0.599, 7.62, 22.05], [-0.55, 9.371, 24.005], [7.546, 7.01, 16.716], [0.816, 9.369, 22.53], [6.794, 5.48, 12.535], [0.704, 2.44, 20.405], [6.065, 2.362, 22.548], [-0.227, 7.515, 19.811], [4.653, 0.617, 22.06], [6.701, 0.419, 19.389], [4.664, 7.116, 15.458], [8.656, 4.114, 23.64], [-0.385, -0.552, 18.097], [7.508, 9.367, 24.07], [1.699, 4.121, 19.894], [3.324, 2.91, 19.837], [7.176, 4.112, 22.262], [2.902, 7.683, 18.073], [6.065, 5.864, 22.548], [2.251, 9.367, 24.064], [7.51, 5.867, 24.07], [0.816, 2.368, 22.527], [6.133, 9.416, 20.458], [4.254, 7.45, 19.863], [3.628, 5.365, 16.384], [0.75, 5.179, 15.551], [6.068, 9.364, 22.544], [0.224, 7.187, 17.821], [4.44, 9.487, 16.338], [4.695, 2.363, 24.02], [4.649, 4.112, 22.062], [0.814, 5.869, 22.53], [1.931, 7.62, 22.246], [8.487, 6.879, 19.595], [7.179, 7.614, 22.256], [8.655, 7.616, 23.64], [7.007, 6.196, 18.563], [5.863, 5.973, 20.393], [4.65, 7.608, 22.061], [7.509, 2.362, 24.073], [8.657, 0.616, 23.639], [4.695, 5.861, 24.021], [3.007, 9.755, 17.922], [-0.601, 4.118, 22.048], [3.664, 0.93, 20.199], [8.514, 1.089, 19.625], [7.155, 9.933, 17.704], [-0.548, 2.369, 24.006], [5.006, 4.092, 19.887], [5.747, 2.166, 20.362], [3.398, 4.117, 23.642], [4.694, 9.365, 24.011], [1.814, 6.081, 17.234], [0.798, 5.925, 20.404], [1.933, 0.617, 22.244], [9.755, 2.39, 17.305], [3.398, 7.616, 23.642], [1.849, 9.569, 16.148], [4.013, 4.333, 12.074], [-0.092, 0.606, 19.728], [1.929, 4.121, 22.246], [-0.549, 5.867, 24.006], [6.301, 8.672, 16.591], [-0.596, 0.622, 22.048], [3.399, 0.616, 23.64], [0.47, 9.3, 20.464], [3.412, 5.51, 19.68], [7.182, 0.615, 22.253], [3.196, 8.564, 15.075], [2.252, 2.368, 24.057], [2.252, 5.87, 24.061], [4.643, 0.506, 18.565], [3.415, 9.268, 19.988], [6.225, 6.44, 12.051], [-0.55, 8.886, 16.317], [5.552, 5.094, 15.318], [9.333, 3.459, 17.327], [3.935, 9.159, 13.359], [3.645, 2.189, 12.869], [1.334, 5.854, 14.625], [6.21, 4.395, 18.368], [3.831, 3.264, 12.473], [4.617, 5.803, 15.72], [7.891, 5.481, 14.846], [1.064, 1.935, 14.857], [1.993, 0.642, 18.964], [5.822, 6.426, 10.787], [1.577, 5.594, 13.481], [5.568, 7.597, 18.312], [1.782, 7.064, 15.211], [1.278, 4.393, 18.052], [1.985, 1.916, 15.564], [8.016, 3.264, 14.886], [8.796, 9.202, 12.646]]}, "run_times": ["melt and quench of 2 cells with the learned potential PET-MAD, 64 runs (167 atoms): 2,798 to 6,594 s each on 4 vCPUs (AMD EPYC, Intel Xeon).", "r²SCAN relaxation, 121 runs (167 atoms): 194 to 1,022 s each on 16 vCPUs (AMD EPYC, Intel Xeon).", "HSE06 single point, 4 runs (167 atoms): 457 to 934 s each on 16 vCPUs (AMD EPYC, Intel Xeon)."]}